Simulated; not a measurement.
{"formula": "IrSb3S6", "space_group": "P2_1/m", "property": "lattice thermal conductivity", "of": {"temperature_K": 300}, "method": {"name": "the phonons' Boltzmann equation with three-phonon, four-phonon and isotope scattering, and wave-like tunnelling between branches, on forces from r²SCAN+rVV10", "program": "The DFT code, phono3py 4.13 and FourPhonon 1.3, with our own scripts for the force constants", "known_error": "In our test of r²SCAN+rVV10 near 300 K on 14 crystals of layers or chains, and none of molecules, it was typically a factor of 1.4 from the measured value, and mostly too high."}, "notes": ["The crystal is taken as perfectly ordered, and any mixing of its elements on one kind of site, as in a solid solution, would usually lower the conductivity, and greatly if their masses differ widely.", "The conductivity is a mean over directions, for the perfect lattice as it is at 0 K, whether or not that survives to this temperature.", "The force constants were fitted to the forces in 70 randomly displaced supercells, with Born charges found by perturbation theory with r²SCAN.", "Across weak bonds the value is the least sure: in three layered crystals, other random supercells moved it by 11 to 24%, and the ratio of the best direction to the worst by up to 37%.", "The strongest bonds set the cubic forces' share, which says little of a loosely held atom.", "The carriers' medians are weighted by the heat that each mode carries, and that of the free path needn't be the product of the other two. These medians follow whichever modes still carry the heat, so more scattering can raise them.", "The carriers' speed along a direction is only its part that way, and the figures that name no direction are of the mean.", "Branches are counted from the lowest at each wavevector.", "The phonons' mesh has 315 wavevectors, and a listed mode's share of the heat is that of all its equivalent wavevectors together. The modes nearest Γ also stand for the longer waves that the mesh misses, so their shares, and those of the lowest frequencies, depend on the mesh.", "Tunnelling between branches is in the conductivity, and is left out of the shares of the heat and of the medians.", "An element's sites are numbered in the order in which the structure lists them.", "Wavevectors q are in the reciprocal axes of the conventional cell.", "The values leave out spin–orbit coupling.", "The remaining notes are on the crystal's structure and ground state.", "Without spin–orbit coupling, a narrow gap in r²SCAN+rVV10 of a compound of Sb, Te, Hg or Tl can be too wide as well as too narrow."], "values": {"conductivity_W_per_m_K": 2.3, "conductivity_by_axis_W_per_m_K": {"a": 0.82, "b": 5.7, "c": 0.52}, "isotopically_pure_conductivity_W_per_m_K": 2.4, "conductivity_in_100_nm_grains_W_per_m_K": 1.9, "conductivity_by_axis_within_one_100_nm_grain_W_per_m_K": {"a": 0.63, "b": 4.6, "c": 0.4}, "frequency_below_which_heat_is_carried_in_100_nm_grains_cm-1": {"50%": 59, "90%": 120}, "percent_of_heat_by_the_lowest_three_branches_in_100_nm_grains": 24, "lattice_thermal_diffusivity_mm2_per_s": 1.4, "isochoric_heat_capacity_MJ_per_m3_K": 1.68, "heat_carriers": {"median_free_path_nm": 15, "median_speed_km_per_s": 1.7, "median_lifetime_ps": 7.3, "percent_of_heat_capacity_that_carries_half_the_heat": 2.7}, "heat_carriers_along_the_best_direction": {"median_speed_km_per_s": 1.7, "median_lifetime_ps": 6.9, "percent_of_heat_capacity_that_carries_half_the_heat": 2.8}, "heat_carriers_along_the_worst_direction": {"median_speed_km_per_s": 1.1, "median_lifetime_ps": 20, "percent_of_heat_capacity_that_carries_half_the_heat": 0.16}, "frequency_below_which_heat_is_carried_cm-1": {"50%": 53, "90%": 109}, "percent_of_heat_by_frequency_cm-1": {"0 to 20": 14, "20 to 40": 28, "40 to 60": 18, "60 to 80": 16, "80 to 100": 12, "100 to 120": 6, "120 to 140": 2, "140 to 160": 2, "over 160": 3}, "percent_of_heat_by_branch": {"1": 9, "2": 12, "3": 6, "4": 14, "5": 8, "6": 3, "7 to 60": 48}, "modes_that_carry_the_most_heat": [{"branch": 4, "at": "q = (0, 1/15, 0)", "equivalent_wavevectors": 2, "frequency_cm-1": 28, "speed_km_per_s": 4.6, "lifetime_ps": 58, "percent_of_heat": 6.1}, {"branch": 4, "at": "q = (1/7, 1/15, 0)", "equivalent_wavevectors": 4, "frequency_cm-1": 31, "speed_km_per_s": 3.7, "lifetime_ps": 20, "percent_of_heat": 2.3}, {"branch": 2, "at": "q = (0, 1/15, 0)", "equivalent_wavevectors": 2, "frequency_cm-1": 14, "speed_km_per_s": 2.3, "lifetime_ps": 72, "percent_of_heat": 1.9}, {"branch": 5, "at": "q = (0, 1/15, 1/3)", "equivalent_wavevectors": 4, "frequency_cm-1": 36, "speed_km_per_s": 3.3, "lifetime_ps": 15, "percent_of_heat": 1.8}, {"branch": 2, "at": "q = (1/7, 1/15, 0)", "equivalent_wavevectors": 4, "frequency_cm-1": 19, "speed_km_per_s": 2.3, "lifetime_ps": 34, "percent_of_heat": 1.6}, {"branch": 3, "at": "q = (1/7, 0, 0)", "equivalent_wavevectors": 2, "frequency_cm-1": 18, "speed_km_per_s": 3.0, "lifetime_ps": 38, "percent_of_heat": 1.5}, {"branch": 1, "at": "q = (1/7, 1/15, 0)", "equivalent_wavevectors": 4, "frequency_cm-1": 16, "speed_km_per_s": 2.1, "lifetime_ps": 35, "percent_of_heat": 1.3}, {"branch": 2, "at": "q = (0, 0, 1/3)", "equivalent_wavevectors": 2, "frequency_cm-1": 17, "speed_km_per_s": 1.9, "lifetime_ps": 37, "percent_of_heat": 1.0}], "heat_capacity_weighted_anharmonic_linewidth_percent_of_frequency": 2.8, "cubic_forces_at_classical_thermal_displacements_percent_of_harmonic": 16, "four_phonon_percent_of_heat_carrying_phonons_scattering": 10, "tunnelling_percent_of_conductivity": 7}, "structure": {"cell": {"a": 8.81, "b": 3.704, "c": 13.868, "beta": 92.99}, "sites": [["Ir", "2e", 0.1659, 0.25, 0.0427], ["Sb", "2e", 0.3196, 0.25, 0.5308], ["Sb", "2e", 0.4943, 0.25, 0.8523], ["Sb", "2e", 0.9654, 0.25, 0.2831], ["S", "2e", 0.3201, 0.25, 0.1878], ["S", "2e", 0.5873, 0.25, 0.5921], ["S", "2e", 0.6763, 0.25, 0.0049], ["S", "2e", 0.692, 0.25, 0.3196], ["S", "2e", 0.9578, 0.25, 0.6038], ["S", "2e", 0.9874, 0.25, 0.9098]], "relaxed_in": "r²SCAN+rVV10", "starting_structure": "a calculated one from the Alexandria database"}, "ground_state": {"method": "r²SCAN+rVV10", "program": "dft", "energy_above_hull_meV_per_atom": 60, "magnetic_order": "none"}, "notes_on_the_results": {"notes": ["The conductivity would be 14% higher without four-phonon scattering, and 11% lower in the relaxation-time approximation.", "Our own correction for the longest sound waves, which phono3py's mesh samples poorly, gives 9% of the conductivity.", "The grains' walls are taken to scatter every phonon. The conductivity in grains includes 0.18 W/(m K) of tunnelling, which was calculated again with the walls' scattering added to the modes' widths. The values by axis within one grain include tunnelling.", "Tunnelling isn't calculated again for the mean values without four-phonon scattering and with one isotope of each element, but is held at 0.18 W/(m K).", "By the fitted force constants, the lowest optical mode at Γ is 22 cm⁻¹, moving the atoms mostly along a, with 54% of its kinetic energy on Sb (23% on Sb3 and 22% on Sb1), 24% on S and 22% on Ir; and the lowest mode of the waves that double the cell, at q = (0, 0, 1/2), is 18 cm⁻¹, moving the atoms mostly along a, with 45% of its kinetic energy on Ir, 32% on Sb (30% on Sb2) and 23% on S. Under 40 cm⁻¹ the fit can be off by tens of cm⁻¹, and can hide a weak instability. A mode can be low because its atoms are heavy, so these shares needn't show which atom is held most loosely.", "A separate calculation of its harmonic spectrum, by frozen waves, found no imaginary mode at its own wavevectors."]}, "run_times": {"this_property": ["Drawing of randomly displaced supercells: 1 s on 4 vCPUs (AMD EPYC).", "r²SCAN+rVV10 single point, 74 runs: from 10 s (60 atoms, 2×2×2 k-mesh) to 90 s (100 atoms, 2×2×2 k-mesh) on 16 vCPUs, summing to 32 min.", "r²SCAN DFPT permittivity and Born charges with their ground state (20 atoms, 56 k-points, further k-points of its own for the field's response): 2.6 min on 16 vCPUs (Intel Xeon).", "phono3py and FourPhonon, phonon Boltzmann transport with three-phonon scattering and randomly sampled four-phonon processes, after a fit of force constants to given forces (20 atoms, 315 three-phonon q-points): 4.4 min on 16 vCPUs (Intel Xeon).", "Together these used 11 vCPU-hours."]}}